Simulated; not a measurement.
{"formula": "BaLa2PdO5", "space_group": "P4/mbm", "property": "point defect", "of": {"defect": "Co on Pd's site"}, "method": {"name": "r²SCAN supercell at one k-point, searched from several starting structures in PBEsol, corrected for its size, and set against HSE06's band edges", "program": "VASP 6.6.1, with our DFT code for the band edges and the permittivity, and pydefect 0.10.1 for the correction", "known_error": "Twenty-nine levels of Ti to Cu, nearly all in tetrahedral semiconductors, were 0.2 eV from measured ones on average, but both in gaps of over 3.5 eV were 0.8 too high; formation energies were 0.5 eV off for Schottky and Frenkel pairs, nearly all in halides, and a like calculation of neutral oxygen vacancies was 0.8 eV off."}, "notes": ["Charges from +3 to −1 were calculated, in a supercell of 72 atoms whose images lie 11.4 Å apart. There, at one mean-value k-point, away from Γ, VASP relaxed 19 defect structures with PBEsol, and then, with r²SCAN, the best at each charge that the defect held. A relaxation stops, often at its first step in the second functional, once it is predicted to gain under 4 meV more in the first or 8 meV in the second, and that gain is counted. One that runs out of steps may have up to 50 meV left. The size correction (after Kumagai and Oba) uses a static permittivity of 26 to 31 by axis.", "The remaining notes are on the crystal's structure and ground state.", "In our tests on compounds of Rh, Ir, Pd, Pt or Au with oxygen or a halogen, the gap in r²SCAN was typically 30 to 50% narrower than HSE06's, which may itself be too wide."], "caution": "Some of these results are doubtful; see the notes after them.", "values": {"stable_charges": null, "transition_levels": null, "formation_energy_with_fermi_level_at_valence_band_top_eV": null, "formation_energy_with_fermi_level_in_mid_gap_eV": null}, "structure": {"cell": {"a": 6.886, "c": 5.939}, "sites": [["Ba", "2a", 0, 0, 0], ["La", "4h", 0.1747, 0.6747, 0.5], ["Pd", "2d", 0, 0.5, 0], ["O", "2b", 0, 0, 0.5], ["O", "8k", 0.3581, 0.8581, 0.2448]], "relaxed_in": "r²SCAN", "starting_structure": "a calculated one from the Open Quantum Materials Database"}, "ground_state": {"method": "r²SCAN", "program": "our DFT code", "energy_above_hull_meV_per_atom": 0, "magnetic_order": "none"}, "notes_on_the_results": {"notes": ["The band edges are HSE06's, by our DFT code, 4.3 eV apart. Aligned by the mean electrostatic potential, HSE06's valence-band top lies 0.90 eV below r²SCAN's, and its conduction-band bottom 0.59 eV above r²SCAN's, whose gap is 2.78 eV with the supercell's settings. Unless it is said below, a deep level stays put while those edges move, so its depth changes by that edge's shift.", "The defect's levels aren't settled, since at a charge of −1 a run didn't finish or didn't settle.", "The study goes on without counting those runs of the defect, so none of the numbers below is settled. As the Fermi level rises through the gap, the defect's charge goes from +2 to +1, then 0, then −1. (+2/+1) lies 0.76 eV above the valence-band top and 3.51 eV below the conduction-band bottom. (+1/0) lies 1.80 eV above the valence-band top and 2.48 eV below the conduction-band bottom. (0/−1) lies 3.29 eV above the valence-band top and 0.99 eV below the conduction-band bottom. But one of the defect's orbitals is on the border between those that move with their band edge and those that don't, which leaves its level (+2/+1) unsettled.", "At a charge of +1, with two unpaired electrons and 90% of the atoms' spin on one Co, it has 4 O at 1.84 Å, where Pd had 4 O at 2.01 Å. At a charge of 0, with one unpaired electron and 87% of the atoms' spin on one Co, it has 4 O at 1.85 to 1.93 Å, where Pd had 4 O at 2.01 Å. At a charge of +2, with three unpaired electrons and 67% of the atoms' spin on one Co, it has 4 O at 1.81 Å, where Pd had 4 O at 2.01 Å. At a charge of −1, it has 4 O at 1.94 Å, where Pd had 4 O at 2.01 Å.", "Formation energy, not settled: 0.21 eV with the Fermi level in mid-gap (−2.34 eV at the valence-band top and −0.78 eV at the conduction-band bottom), under the conditions of growth that favour the defect most, with chemical potentials, counted from the elements at 0 K, of −0.76 eV for Co and 0.00 eV for Pd, in equilibrium with elemental Pd, solid La₂O₃ from the Materials Project, solid Ba₃CoO₅ from the Materials Project and solid BaLaCoO₄ (structure by analogy). Where the energy is below zero, the defect would form until it had moved the Fermi level.", "At a charge of +1 the defect can capture an electron from the conduction-band bottom, which frees 2.48 eV. Its luminescence isn't settled, since its levels aren't, so these numbers are only for information. The atoms then move, by 2.1 amu^½ Å in mass-weighted distance, and give 0.73 eV to phonons, so the emission peaks at 1.75 eV. Of that relaxation, 0.32 eV is the correction for the cell's size, mostly for the ions' polarisation beyond it. The motion and its forces are only those within the cell. By the forces that set off that motion, the phonons' mean energy is 63 meV, and so the Huang–Rhys factor is 12. That makes the band 0.50 eV wide at half its height in the cold, and 0.55 eV at 300 K. The two states' parabolas cross 1.0 eV up, which is the classical barrier to capture without light. Any error in HSE06's gap passes into these energies.", "At a charge of +3 and −1 at least one starting structure didn't settle, or rearranged the whole cell, and is left out. Where Co has a partly filled d or f shell, its levels are less sure, since r²SCAN misplaces such a shell. This method has missed carriers that trap themselves on low-spin Co in its oxides, so it may miss one on Pd here, and a level near a band edge may in truth be deeper.", "Places off the site weren't searched at a charge of +1, and so small an ion may lie lower at one. Only the nearest neighbours are listed, so longer bonds may be left out."]}, "run_times": {"this_property": ["Our DFT code, r²SCAN single point (18 atoms, 36 k-points): 6 s on 4 vCPUs (AMD EPYC).", "Our DFT code, HSE06 single point with band energies (18 atoms, 36 k-points, bands at 4 k-points): 97 s on 16 vCPUs (AMD EPYC).", "Our DFT code, r²SCAN single point with band energies (18 atoms, 5×5×5 k-mesh, bands at 4 k-points): 9 s on 4 vCPUs (AMD EPYC).", "Our DFT code, r²SCAN DFPT Γ-point phonons, permittivity and Born charges with their ground state (18 atoms, 48 k-points, further k-points of its own for the field's response): 34 s on 16 vCPUs (AMD EPYC).", "pydefect, finite-size charge corrections, 20 runs: 2 to 7 s each on 4 vCPUs, summing to 72 s.", "Its runs, timed or not, include those on the perfect crystal, and any on an element, but not those behind its hull of competing phases."]}}